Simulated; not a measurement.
{"formula": "YIn3Se4", "space_group": "R-3m", "property": "effective masses", "method": {"name": "r²SCAN+rVV10 without spin–orbit coupling or phonons, as the bare bands' conductivity masses, averaged over each edge's carriers at 300 K", "program": "The DFT code and BoltzTraP2 26.3.1"}, "notes": ["A carrier's mass is the harmonic mean over directions.", "The distance to the next band is the least at one k-point, among the states within 0.1 eV of the edge.", "Coordinates of k are in the reciprocal axes of the conventional cell."], "caution": "Some of these results are doubtful; see the notes after them.", "values": {"electron_mass_mₑ": 0.88, "electron_masses_by_direction_mₑ": {"in the ab plane": 0.63, "along c": 4.6}, "electron_density_of_states_mass_mₑ": 2.3, "effective_density_of_conduction_states_at_300_K_per_cm3": 8.7e+19, "conduction_bottom_at": "near k = (0.33, 0.32, 0.33)", "distance_to_the_next_conduction_band_eV": 1.12, "hole_mass_mₑ": 0.22, "hole_masses_by_direction_mₑ": {"in the ab plane": 0.78, "along c": 0.089}, "hole_density_of_states_mass_mₑ": 0.4, "effective_density_of_valence_states_at_300_K_per_cm3": 6.2e+18, "valence_top_at": "Γ", "distance_to_the_next_valence_band_eV": 1.66}, "structure": {"cell": {"a": 4.064, "c": 45.291}, "sites": [["Y", "3a", 0, 0, 0], ["In", "3b", 0, 0, 0.5], ["In", "6c", 0, 0, 0.2483], ["Se", "6c", 0, 0, 0.1329], ["Se", "6c", 0, 0, 0.3694]], "relaxed_in": "r²SCAN+rVV10", "starting_structure": "a calculated one from the Alexandria database"}, "ground_state": {"method": "r²SCAN+rVV10", "program": "dft", "energy_above_hull_meV_per_atom": 69, "magnetic_order": "none"}, "notes_on_the_results": {"notes": ["The gap of these bands, 0.15 eV, is well under HSE06's with spin–orbit coupling, 0.39, so a light band's mass is probably too light.", "The remaining notes are on the crystal's structure and ground state.", "In r²SCAN+rVV10, a gap as narrow as this crystal's is often half the real one, or less."], "on_the_method": {"known_error": "These bands' gap is far from HSE06's, which our tests don't cover, and a light band's mass can then be off by a factor of two or more."}}, "run_times": {"this_property": ["r²SCAN+rVV10 single point with band energies, 2 runs (8 atoms, 128 k-points): 6 s (bands at 1 k-point) and 9 s (bands at 30 k-points) on 4 vCPUs (AMD EPYC).", "r²SCAN+rVV10 single point with band energies, 5 runs (8 atoms, 128 k-points): from 9 s (bands at 192 k-points) to 14 s (bands at 250 k-points) on 16 vCPUs (AMD EPYC), summing to 55 s.", "BoltzTraP2, band interpolation and Boltzmann transport (8 atoms, 2 bands, 581 irreducible k-points): 18 s on 4 vCPUs (AMD EPYC).", "Together these used 17 vCPU-minutes."]}}